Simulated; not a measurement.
{"formula": "MnC4N6", "space_group": "Pnnm", "property": "electric field gradients and quadrupole couplings", "method": {"name": "r²SCAN", "program": "dft", "known_error": "In our tests on 74 crystals, none a known magnet or with a U, 83 quadrupole couplings lay typically 10% from the measured ones, but small ones can be far off, and in four salts with nearly degenerate d orbitals Fe's Mössbauer splittings were mostly 1.6 to 3 times too large."}, "notes": ["The gradients are for atoms at rest. Vzz is the tensor's principal value of largest size. A coupling is the size of eQVzz/h, for the isotope's tabulated quadrupole moment Q (Stone, IAEA, INDC(NDS)-0833, 2021). A site's number counts its element's sites in the structure's order.", "The gradients are those of the magnetic state, whose order, uneven filling of the orbitals or slight distortion can give a site a gradient or an asymmetry that the structure's symmetry forbids. Where it makes a site's atoms differ, the largest is given. An NQR line leaves out the hyperfine field of that order, which would split it.", "The remaining notes are on the crystal's structure and ground state.", "r²SCAN can choose the wrong magnetic order, or give one to a crystal that really has none."], "caution": "Some of these results are doubtful; see the notes after them.", "values": {"sites": {"Mn": {"Vzz_1e21_V_per_m2": 5.56, "asymmetry": 0.01, "Vzz_axis": "towards a neighbouring N", "isotope": "55Mn", "quadrupole_coupling_size_MHz": 44.4, "highest_NQR_line_MHz": 13.3}, "C": {"Vzz_1e21_V_per_m2": -2.56, "asymmetry": 0.07}, "N1": {"Vzz_1e21_V_per_m2": 8.0, "asymmetry": 0.64, "isotope": "14N", "quadrupole_coupling_size_MHz": 3.95, "highest_NQR_line_MHz": 3.6}, "N2": {"Vzz_1e21_V_per_m2": -3.09, "asymmetry": 0.98, "isotope": "14N", "quadrupole_coupling_size_MHz": 1.53, "highest_NQR_line_MHz": 1.52}}}, "structure": {"cell": {"a": 6.195, "b": 7.284, "c": 7.545}, "sites": [["Mn", "2a", 0, 0, 0], ["C", "8h", 0.2459, 0.3488, 0.1503], ["N", "4g", 0.1812, 0.2807, 0], ["N", "8h", 0.2072, 0.899, 0.2084]], "relaxed_in": "r²SCAN", "starting_structure": "a measured one from the Crystallography Open Database"}, "ground_state": {"method": "r²SCAN", "program": "dft", "energy_above_hull_meV_per_atom": 301, "magnetic_order": "antiferromagnetic"}, "notes_on_the_results": {"notes": ["Among the atoms of Mn, Vzz lies along 2 different directions.", "By Löwdin's projections, Mn's d orbitals hold 5.20 electrons, and dxy + dx²−y² − (dxz + dyz)/2 − dz² is +0.02, with z along the axis of Vzz. These counts move charge from anions to cations, so they compare only between sites with like neighbours, and to about 0.03 electron. A positive imbalance makes Vzz more positive, but uneven p orbitals, which aren't counted, often outweigh it.", "Where the asymmetry is near 1, Vzz's sign and axis say little.", "The remaining notes are on the crystal's structure and ground state.", "Without a U, the gap in r²SCAN of a compound with moments on an open d shell can be several times too narrow."]}, "run_times": {"this_property": ["r²SCAN single point with electric field gradients (22 atoms, 120 k-points, spin-polarised): 24 s on 16 vCPUs (AMD EPYC).", "r²SCAN single point (22 atoms, 120 k-points, spin-polarised): 38 s on 16 vCPUs (AMD EPYC).", "Together these used 17 vCPU-minutes."]}}